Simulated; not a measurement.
{"formula": "KCrF3", "space_group": "P4/mmm", "property": "band gap", "method": {"name": "HSE06, without phonons or spin–orbit coupling", "program": "dft", "known_error": "In our tests on 44 magnetic insulators of 3d metals, HSE06 missed the measured gap, mostly an edge of absorption, by 0.7 eV on average, and was usually too wide."}, "notes": ["Whether the gap is direct is judged in the zone of the magnetic cell, which is twice as large as the crystal's primitive cell and folds its bands.", "Excitations within a partly filled d shell can absorb light far below this gap.", "The remaining notes are on the crystal's structure and ground state.", "A measured crystal that otherwise matches it is reported with a distortion to a lower symmetry, which the calculated one lacks.", "r²SCAN+U can choose the wrong magnetic order, or give one to a crystal that really has none."], "caution": "The crystal's structure or ground state is in some doubt; see the notes after the results.", "values": {"band_gap_eV": 3.71, "gap_type": "indirect", "least_direct_gap_eV": 3.8, "sizes_of_the_largest_moments_within_atomic_spheres_μB": {"Cr": 3.14}}, "measured": ["Measured on KCrF3 (C2/m): ordered moment 3.34 μB (for Cr, at 10 K, by neutron diffraction, on a polycrystal).", "Measured on KCrF3 (monoclinic perovskite (I112/m), C2/m): ordered moment 3.34 μB (for Cr, 10 K, neutron powder diffraction)."], "structure": {"cell": {"a": 3.988, "c": 4.566}, "sites": [["K", "1a", 0, 0, 0], ["Cr", "1d", 0.5, 0.5, 0.5], ["F", "1c", 0.5, 0.5, 0], ["F", "2e", 0, 0.5, 0.5]], "relaxed_in": "r²SCAN+U (U = 1 eV on Cr)", "starting_structure": "a calculated one from the Materials Project"}, "ground_state": {"method": "r²SCAN+U", "program": "dft", "energy_above_hull_meV_per_atom": 76, "band_gap_eV": 1.71, "magnetic_order": "antiferromagnetic"}, "notes_on_the_results": {"notes": ["The remaining notes are on the crystal's structure and ground state.", "Another structure of this formula, a measured one (COD 4124106) in space group C2/m, lies 33 meV per atom below the crystal.", "The lowest calculated mixture of competing phases rests on the fitted energy of Cr, with which that metal's compounds are usually off by 0.1 eV for each of its atoms, and seldom by over 0.3. Alloys and other metal-rich compounds of Cr are left out in r²SCAN+U, and one of them might lower the mixture.", "In rougher runs, whose k-points may differ, another magnetic order lies only 1.5 meV per Cr above the one that is given, and has a gap in r²SCAN+U that is about 0.4 eV narrower."]}, "run_times": {"this_property": ["HSE06 single point with band energies (10 atoms, 75 k-points, bands at 7 k-points, spin-polarised): 18 s on 16 vCPUs (AMD EPYC)."]}}